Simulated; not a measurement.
{"formula": "LiMgPS4", "space_group": "I-4", "property": "Bader charges", "method": {"name": "r²SCAN, with Bader's analysis of the density", "program": "our DFT code", "known_error": "In our tests on over 100 crystals, our DFT code's and VASP's mean charges of an element differed by 0.01 e in the median, and by about 0.3 e at most, in perchlorates, where our DFT code's match a calculation with all the electrons."}, "notes": ["A Bader charge is not an oxidation state: in a salt it's usually smaller, and in an alloy it also counts how the atoms share the space.", "Our own script averages the atoms' charges, and gives any maximum of the density on a bond between two like atoms of a non-metal or metalloid to those atoms.", "The remaining notes are on the crystal's structure and ground state.", "The gap in r²SCAN is typically 20 to 30% too narrow, by our tests."], "caution": "The crystal's structure or ground state is in some doubt; see the notes after the results.", "structure": {"cell": {"a": 5.999, "c": 8.88}, "sites": [["Li", "2a", 0, 0, 0], ["Mg", "2b", 0, 0, 0.5], ["P", "2c", 0, 0.5, 0.25], ["S", "8g", 0.2055, 0.2907, 0.1318]], "relaxed_in": "r²SCAN", "starting_structure": "a calculated one, made by putting other elements into a structure from the Materials Project or the Crystallography Open Database and relaxing it with the learned potential PET-OMat"}, "values": {"mean_charges_e": {"Li": 0.89, "Mg": 1.68, "P": 1.61, "S": -1.05}, "mean_basin_volumes_Å3": {"Li": 3.7, "Mg": 6.6, "P": 10.2, "S": 34.4}}, "ground_state": {"method": "r²SCAN", "program": "our DFT code", "energy_above_hull_meV_per_atom": 18, "magnetic_order": "none"}, "notes_on_the_results": {"notes": ["The remaining notes are on the crystal's structure and ground state.", "Another structure of this formula, one built by analogy with a form of LiMgPO₄, in space group Pnma, lies 13 meV per atom below the crystal."]}, "run_times": {"this_property": ["Our DFT code, r²SCAN single point with Bader charges (7 atoms, 245 k-points): 9 s on 4 vCPUs (Intel Xeon)."]}}